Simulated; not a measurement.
{"formula": "Cs4Ca3H10", "space_group": "I4/mmm", "property": "effective masses", "method": {"name": "r²SCAN without spin–orbit coupling or phonons, as the bare bands' conductivity masses, averaged over each edge's carriers at 300 K", "program": "The DFT code and BoltzTraP2 26.3.1", "known_error": "In our tests against HSE06 with spin–orbit coupling, r²SCAN's mean masses were 8% off for the electrons of 12 semiconductors and 13% off for the holes of nine, which were mostly too light."}, "notes": ["A carrier's mass is the harmonic mean over directions.", "The distance to the next band is the least at one k-point, among the states within 0.1 eV of the edge.", "Values are capped at 50 mₑ. A heavier mass is only rough, and the interpolation's noise can make it far too light.", "Coordinates of k are in the reciprocal axes of the conventional cell.", "The remaining notes are on the crystal's structure and ground state.", "The gap in r²SCAN is typically 20 to 30% too narrow, by our tests."], "structure": {"cell": {"a": 4.598, "c": 33.935}, "sites": [["Cs", "4e", 0, 0, 0.2966], ["Cs", "4e", 0, 0, 0.4321], ["Ca", "2a", 0, 0, 0], ["Ca", "4e", 0, 0, 0.136], ["H", "4c", 0, 0.5, 0], ["H", "4e", 0, 0, 0.0678], ["H", "4e", 0, 0, 0.2034], ["H", "8g", 0, 0.5, 0.1362]], "relaxed_in": "r²SCAN", "starting_structure": "a calculated one from the Alexandria database"}, "values": {"electron_mass_mₑ": 0.73, "electron_masses_by_direction_mₑ": {"in the ab plane": 0.49, "along c": "over 50"}, "electron_density_of_states_mass_mₑ": 1.8, "effective_density_of_conduction_states_at_300_K_per_cm3": 6.1e+19, "conduction_bottom_at": "zone-boundary point k = (0.5, 0, 0.5)", "distance_to_the_next_conduction_band_eV": 0.31, "hole_mass_mₑ": 1.8, "hole_masses_by_direction_mₑ": {"in the ab plane": 1.2, "along c": 21}, "hole_density_of_states_mass_mₑ": 3.7, "effective_density_of_valence_states_at_300_K_per_cm3": 1.8e+20, "valence_top_at": "zone-boundary point k = (0.5, 0, 0.5)", "distance_to_the_next_valence_band_eV": 0.0}, "ground_state": {"method": "r²SCAN", "program": "dft", "energy_above_hull_meV_per_atom": 4, "magnetic_order": "none"}, "notes_on_the_results": {"notes": ["Electrons, whose edge lies at the zone-boundary point k = (0.5, 0, 0.5): 0.49 mₑ in the ab plane and 490 along c, with a harmonic mean of 0.73. Their density-of-states mass, with all bands and valleys, is 1.81 mₑ. At the edge's own wavevector, the next band lies 0.34 eV higher. Among the states within 0.1 eV of the edge, that vertical distance falls to about 0.31 eV."]}, "run_times": {"this_property": ["r²SCAN single point with band energies, 2 runs (17 atoms, 25 k-points): 9 s (bands at 1 k-point) and 10 s (bands at 30 k-points) on 4 vCPUs (Intel Xeon).", "r²SCAN single point with band energies, 4 runs (17 atoms, 25 k-points): from 7 s (bands at 88 k-points) to 15 s (bands at 77 k-points) on 16 vCPUs, summing to 45 s.", "BoltzTraP2, band interpolation and Boltzmann transport (17 atoms, 6 bands, 167 irreducible k-points): 4 s on 4 vCPUs (Intel Xeon).", "Together these used 14 vCPU-minutes."]}}